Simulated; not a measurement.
{"formula": "YSc3Se6", "space_group": "P2_1/m", "property": "point defect", "of": {"defect": "interstitial Se"}, "method": {"name": "HSE06 supercell at one k-point, with the atoms held where r²SCAN left them after a search in PBEsol, and corrected for its size", "program": "VASP 6.6.1, with our DFT code for the band gap and the permittivities, and pydefect 0.10.1 for the correction"}, "notes": ["Charges from +2 to −2 were calculated, in a supercell of 60 atoms whose images lie 11.4 Å apart. There, at one mean-value k-point, away from Γ, VASP relaxed 16 defect structures with PBEsol, and then, with r²SCAN, the best at each charge that the defect held. A relaxation stops, often at its first step in the second functional, once it is predicted to gain under 4 meV more in the first or 8 meV in the second, and that gain is counted. One that runs out of steps may have up to 50 meV left. The size correction (after Kumagai and Oba) uses a static permittivity of 18 to 22 by axis.", "Only its likeliest places were calculated, so a lower one may have been missed. Only the nearest neighbours are listed, so longer bonds may be left out."], "caution": "Some of these results are doubtful; see the notes after them.", "structure": {"cell": {"a": 11.561, "b": 3.909, "c": 11.381, "beta": 112.37}, "sites": [["Y", "2e", 0.0491, 0.25, 0.2056], ["Sc", "2e", 0.1662, 0.25, 0.5957], ["Sc", "2e", 0.437, 0.25, 0.338], ["Sc", "2e", 0.7058, 0.25, 0.9802], ["Se", "2e", 0.1064, 0.25, 0.9684], ["Se", "2e", 0.3923, 0.25, 0.5616], ["Se", "2e", 0.4534, 0.25, 0.113], ["Se", "2e", 0.7418, 0.25, 0.757], ["Se", "2e", 0.7911, 0.25, 0.2385], ["Se", "2e", 0.9264, 0.25, 0.5878]], "relaxed_in": "r²SCAN", "starting_structure": "a calculated one from the Alexandria database"}, "values": {"host_band_gap_eV": 1.17, "stable_charges": [2, 0], "transition_levels": [{"charges": "+2/0", "above_valence_band_eV": 0.36, "below_conduction_band_eV": 0.81}]}, "ground_state": {"method": "r²SCAN", "program": "our DFT code", "energy_above_hull_meV_per_atom": 38, "magnetic_order": "none"}, "notes_on_the_results": {"notes": ["VASP then ran HSE06 on five of the defect's structures and on the perfect cell, with the atoms held. Those are the states that were stable in r²SCAN or might become so, and the hybrid hasn't tested any other charge. The valence-band top is the perfect cell's highest level, moved by r²SCAN's step from its k-point to the true top, and the gap of 1.2 eV is HSE06's by our DFT code.", "As the Fermi level rises through the gap, the defect's charge goes from +2 to 0. (+2/0) lies 0.36 eV above the valence-band top and 0.81 eV below the conduction-band bottom. It takes more than one electron at once (negative U), and there the charge +1 lies 0.11 eV higher. No negative state was found to be stable in the gap (though the crossing (0/−2) lies only 0.01 eV inside the conduction band).", "Counting from the valence-band top, the study from r²SCAN's energies, in the same gap, has (+2/0) at 0.34 eV; (0/−2) at 1.06 eV.", "At a charge of 0, it has 1 Se at 2.36 Å and 2 Sc at 2.58 to 2.79 Å. At a charge of +2, it has 4 Se at 2.57 to 2.75 Å and 1 Sc at 2.78 Å.", "Not every starting structure settled in the search for a distortion that traps a hole at a charge of −2, so a lower state at a charge of −1 may have been missed.", "The remaining notes are on the crystal's structure and ground state.", "At its size, the gap in r²SCAN is typically 20 to 40% too narrow, by our tests, and can be under half the real one."], "on_the_method": {"known_error": "This sort of defect wasn't checked systematically, but donors' levels deeper than 0.1 eV were 0.3 eV from measured ones on average, and anion vacancies' 0.5 eV."}}, "run_times": {"this_property": ["Our DFT code, r²SCAN single point (20 atoms, 24 k-points): 44 s on 4 vCPUs (Intel Xeon).", "Our DFT code, HSE06 single point (20 atoms, 48 k-points): 3.9 min on 32 vCPUs (Intel Xeon).", "Our DFT code, r²SCAN single point with band energies (20 atoms, 48 k-points, bands at 4 k-points): 11 s on 16 vCPUs (AMD EPYC).", "Our DFT code, r²SCAN DFPT Γ-point phonons, permittivity and Born charges with their ground state (20 atoms, 90 k-points, further k-points of its own for the field's response): 5.5 min on 16 vCPUs (AMD EPYC).", "pydefect, finite-size charge corrections, 19 runs: 2 to 3 s each on 4 vCPUs, summing to 39 s.", "Its runs, timed or not, include those on the perfect crystal, and the semilocal search for the defect's structures."]}}